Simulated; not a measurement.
{"formula": "La3Pd4In7", "space_group": "C2/m", "property": "plasma frequency and Fermi velocity", "method": {"name": "r²SCAN", "program": "The DFT code and BoltzTraP2 26.3.1", "known_error": "In our tests on 28 metals, its plasma frequencies missed the measured ones by 13% in the median and were mostly too high, most of all in the magnets Fe and FeSn, at 1.7 and 2.6 times the measured."}, "notes": ["BoltzTraP2 interpolated the bands from 3958 irreducible k-points. The sums over the Fermi surface are at 300 K, without spin–orbit coupling. The plasma frequency is Drude's, unscreened. All electrons are taken to have one mean free path λ, which isn't calculated. Correlations that make electrons heavier are left out."], "values": {"plasma_frequency_eV": 2.99, "rms_fermi_velocity_1e5_m_per_s": 3.88, "resistivity_times_mean_free_path_1e-16_ohm_m2": 23.8, "lowest_plasma_frequency_eV": 2.25, "highest_plasma_frequency_eV": 3.86, "resistivity_times_mean_free_path_along_best_axis_1e-16_ohm_m2": 15.4, "resistivity_times_mean_free_path_along_worst_axis_1e-16_ohm_m2": 35.7}, "structure": {"cell": {"a": 16.775, "b": 4.608, "c": 10.078, "beta": 123.25}, "sites": [["La", "2a", 0, 0, 0], ["La", "4i", 0.3093, 0, 0.3035], ["Pd", "4i", 0.119, 0, 0.8458], ["Pd", "4i", 0.3374, 0, 0.7197], ["In", "2c", 0, 0, 0.5], ["In", "4i", 0.1593, 0, 0.4267], ["In", "4i", 0.3184, 0, 0.9702], ["In", "4i", 0.496, 0, 0.7142]], "relaxed_in": "r²SCAN", "starting_structure": "a calculated one from the Alexandria database"}, "ground_state": {"method": "r²SCAN", "program": "dft", "energy_above_hull_meV_per_atom": 9, "magnetic_order": "none"}, "notes_on_the_results": {"notes": ["The plasma frequency is 3.86 eV along b, 2.61 at 17° from the normal to the bc plane and 2.25 at 17° from c, with a root mean square of 2.99. On their own k-mesh, these sums have 0.53 states per eV and atom at the Fermi level.", "The resistivity times λ is 15.4 × 10⁻¹⁶ Ω m² along b, 30.2 at 9° from the normal to the bc plane and 35.7 at 9° from c, with a harmonic mean of 23.8."]}, "run_times": {"this_property": ["r²SCAN single point with band energies, 13 runs (14 atoms, 144 k-points): from 17 s (bands at 69 k-points) to 81 s (bands at 990 k-points) on 16 vCPUs (AMD EPYC), summing to 12 min.", "BoltzTraP2, band interpolation and Boltzmann transport, 4 runs (14 atoms, 7 bands): from 3 s (69 irreducible k-points) to 10 s (1,440 irreducible k-points) on 4 vCPUs (AMD EPYC), summing to 19 s.", "BoltzTraP2, band interpolation and Boltzmann transport (14 atoms, 7 bands, 3,958 irreducible k-points): 36 s on 32 vCPUs (AMD EPYC).", "Together these used 3.5 vCPU-hours."]}}